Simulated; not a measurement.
{"formula": "Ag3HfTe4", "space_group": "P-43m", "property": "electric field gradients and quadrupole couplings", "method": {"name": "r²SCAN+rVV10", "program": "dft", "known_error": "In our tests on 74 crystals, 83 quadrupole couplings of various elements lay typically 10% from the measured ones, and within 25% four times in five, though small ones can be far off."}, "notes": ["The gradients are for atoms at rest. Vzz is the tensor's principal value of largest size.", "Spin–orbit coupling is left out, which can move the gradients at and beside Hf and Te. In our tests it moved some heavy elements' by next to nothing, and Bi's in Bi₂Se₃ by over half."], "caution": "Some of these results are doubtful; see the notes after them.", "values": {"sites": {"Ag": {"Vzz_1e21_V_per_m2": -2.93, "asymmetry": 0.0, "Vzz_axis": "along ⟨100⟩"}, "Hf": {"Vzz_1e21_V_per_m2": 0.0}, "Te": {"Vzz_1e21_V_per_m2": -19.5, "asymmetry": 0.0}}}, "structure": {"cell": {"a": 6.323}, "sites": [["Ag", "3c", 0, 0.5, 0.5], ["Hf", "1b", 0.5, 0.5, 0.5], ["Te", "4e", 0.2449, 0.2449, 0.2449]], "relaxed_in": "r²SCAN+rVV10", "starting_structure": "a calculated one from the Alexandria database"}, "ground_state": {"method": "r²SCAN+rVV10", "program": "dft", "energy_above_hull_meV_per_atom": 93, "magnetic_order": "none"}, "notes_on_the_results": {"notes": ["Among the atoms of Ag, Vzz lies along 3 different directions.", "By Löwdin's projections, Ag's d orbitals hold 9.81 electrons, and dxy + dx²−y² − (dxz + dyz)/2 − dz² is +0.03, with z along the axis of Vzz. These counts move charge from anions to cations, so they compare only between sites with like neighbours, and to about 0.03 electron. A positive imbalance makes Vzz more positive, but uneven p orbitals, which aren't counted, often outweigh it.", "At Te, a coarser mesh of k-points may change the gradient by up to a quarter, or by 0.04 × 10²¹ V/m² where it is small."]}, "run_times": {"this_property": ["r²SCAN+rVV10 single point with electric field gradients (8 atoms, 1,458 k-points): 17 s on 16 vCPUs (AMD EPYC).", "r²SCAN+rVV10 single point with electric field gradients (8 atoms, 686 k-points): 27 s on 4 vCPUs (AMD EPYC).", "r²SCAN+rVV10 single point (8 atoms, 500 k-points): 32 s on 4 vCPUs (AMD EPYC).", "Together these used 8.5 vCPU-minutes."]}}